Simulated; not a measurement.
{"formula": "Mg4Pd2PtAu", "space_group": "R-3m", "property": "plasma frequency and Fermi velocity", "method": {"name": "r²SCAN", "program": "The DFT code and BoltzTraP2 26.3.1", "known_error": "In our tests on 28 metals, its plasma frequencies missed the measured ones by 13% in the median and were mostly too high, most of all in the magnets Fe and FeSn, at 1.7 and 2.6 times the measured."}, "notes": ["BoltzTraP2 interpolated the bands from 1248 irreducible k-points. The sums over the Fermi surface are at 300 K, without spin–orbit coupling. The plasma frequency is Drude's, unscreened. All electrons are taken to have one mean free path λ, which isn't calculated. Correlations that make electrons heavier are left out."], "values": {"plasma_frequency_eV": 7.35, "rms_fermi_velocity_1e5_m_per_s": 10.1, "resistivity_times_mean_free_path_1e-16_ohm_m2": 9.48, "lowest_plasma_frequency_eV": 7.25, "highest_plasma_frequency_eV": 7.4, "resistivity_times_mean_free_path_along_best_axis_1e-16_ohm_m2": 9.37, "resistivity_times_mean_free_path_along_worst_axis_1e-16_ohm_m2": 9.71}, "structure": {"cell": {"a": 4.496, "c": 22.024}, "sites": [["Mg", "6c", 0, 0, 0.1229], ["Mg", "6c", 0, 0, 0.3729], ["Pd", "6c", 0, 0, 0.2497], ["Pt", "3a", 0, 0, 0], ["Au", "3b", 0, 0, 0.5]], "relaxed_in": "r²SCAN", "starting_structure": "a calculated one from the Alexandria database"}, "ground_state": {"method": "r²SCAN", "program": "dft", "energy_above_hull_meV_per_atom": 9, "magnetic_order": "none"}, "notes_on_the_results": {"notes": ["The plasma frequency is 7.40 eV in the ab plane and 7.25 along c, with a root mean square of 7.35. On their own k-mesh, these sums have 0.32 states per eV and atom at the Fermi level.", "The resistivity times λ is 9.37 × 10⁻¹⁶ Ω m² in the ab plane and 9.71 along c, with a harmonic mean of 9.48."]}, "run_times": {"this_property": ["r²SCAN single point with band energies, 2 runs (8 atoms, 392 k-points): 15 s (bands at 88 k-points) and 27 s (bands at 169 k-points) on 4 vCPUs (AMD EPYC).", "r²SCAN single point with band energies, 5 runs (8 atoms, 392 k-points): from 10 s (bands at 512 k-points) to 21 s (bands at 1,248 k-points) on 16 vCPUs (AMD EPYC), summing to 73 s.", "BoltzTraP2, band interpolation and Boltzmann transport, 4 runs (8 atoms, 5 bands): from 12 s (88 irreducible k-points) to 19 s (1,248 irreducible k-points) on 4 vCPUs (AMD EPYC), summing to 56 s.", "Together these used 26 vCPU-minutes."]}}